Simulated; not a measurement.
{"formula": "MgTi2O4", "space_group": "I4_1/a", "property": "core-level shift in X-ray photoemission", "of": {"line": "Ti 2p", "reference": "titanium, in space group 194"}, "method": {"name": "r²SCAN without a U or spin–orbit coupling, with a core electron lifted to the Fermi level on one atom in a supercell of 56 atoms, and the valence electrons relaxed (ΔSCF). Our own script subtracts the reference crystal's result", "program": "VASP 6.6.1", "known_error": "Our only tests on magnets were ten lines of Fe, Co, Ni, NiO, Co₃Sn₂S₂, CuBi₂O₄ and VN (to which r²SCAN gives moments), of which divalent Cu's lay 1.5 eV below the measured one, and the others from 0.7 below to 0.4 above, while in ionic oxides without moments most lines were about 1 eV too high."}, "notes": ["A positive shift is a higher binding energy than the reference's. The initial-state part is from the level's depth in the ground state, and the screening part is positive where the hole is screened less well than in the reference. Satellites, vibrations and surfaces are left out.", "The level's depth is from the crystal's own cell, and the screening part from two runs of the supercell with the same settings, with the hole and without. There the hole's atom is a species of its own, and the others may have softer PAW files.", "The reference was calculated at its measured structure.", "The remaining notes are on the crystal's structure and ground state.", "r²SCAN+U can choose the wrong magnetic order, or give one to a crystal that really has none.", "A U can give moments to a compound with one d electron that really has none, as it does the metal SrVO₃, and VO₂, whose ions really pair.", "With a U, an order of the d orbitals can distort a crystal far more than it really does."], "caution": "Some of these results are doubtful; see the notes after them.", "values": {"binding_energy_shift_eV": null, "counted_from": "the Fermi level", "reference_counted_from": "the Fermi level"}, "structure": {"origin_choice": 2, "cell": {"a": 6.038, "c": 8.625}, "sites": [["Mg", "4a", 0, 0.25, 0.125], ["Ti", "8d", 0, 0, 0.5], ["O", "16f", 0.0116, 0.0211, 0.7442]], "relaxed_in": "r²SCAN+U (U = 1.4 eV on Ti)", "starting_structure": "a calculated one from the Materials Project"}, "ground_state": {"method": "r²SCAN+U", "program": "our DFT code", "energy_above_hull_meV_per_atom": 0, "magnetic_order": "antiferromagnetic"}, "notes_on_the_results": {"notes": ["Without any hole, VASP's electrons ended with no gap, and so not in the crystal's own state. These numbers are that other state's, and aren't counted as this crystal's values.", "These are the figures that aren't counted. Ti: 452.95 eV, which is 0.85 lower than in titanium: +1.10 from the level's depth in the ground state, and −1.95 from the screening of the hole.", "The spins were started in the crystal's antiferromagnetic order, but without its U. The reference, titanium, is calculated with no moments allowed, so any shift includes what the moments themselves do. The calculated moment on Ti, if it is real, would split the line into a multiplet. That is left out, since the level is averaged over both spins, so a spectrum's tallest peak may lie elsewhere. The hole changes its atom's valence moment from 0.1 to 1.9 μB. A real line then has satellites, and this is the energy of its best screened part. With the hole, the moments of other atoms changed markedly, which they may have no time to do in photoemission, so the energy may be too low.", "Its ground state has a gap, but any that it has in VASP's r²SCAN is too narrow to be told from none on this mesh, so it is treated as a metal.", "The remaining notes are on the crystal's structure and ground state.", "The crystal's relaxation began in space group Fd-3m with 14 atoms in the primitive cell, and didn't keep that symmetry."]}, "run_times": {"this_property": ["VASP, r²SCAN ground state with its core levels, 2 runs: 37 s (2 atoms, 6,776 k-points) and 12 min (28 atoms, 108 k-points, spin-polarised) on 16 vCPUs (AMD EPYC).", "VASP, r²SCAN ΔSCF core-level binding energy from a ground state and a core-hole run, 2 runs: 8.3 min (36 atoms, 4×4×4 k-mesh) and 2.2 h (56 atoms, 36 k-points, spin-polarised) on 16 vCPUs.", "Together these used 41 vCPU-hours.", "Its runs, timed or not, include those on its reference."]}}